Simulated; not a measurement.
{"formula": "Ca4Nb2O9", "space_group": "P2_1/c", "property": "point defect", "of": {"defect": "Ca vacancy", "site": ["Ca", "4e", 0.4111, 0.0519, 0.1636]}, "method": {"name": "HSE06 supercell at one k-point, with the atoms held where r²SCAN left them after a search in PBEsol, and corrected for its size", "program": "VASP 6.6.1, with our DFT code for the band gap and the permittivities, and pydefect 0.10.1 for the correction", "known_error": "This sort of defect wasn't checked systematically, but donors' levels deeper than 0.1 eV were 0.3 eV from measured ones on average, and anion vacancies' 0.5 eV; it binds localised holes less deeply than our study in r²SCAN, by up to 2 eV in the widest gaps."}, "notes": ["At a charge of 0 or above, the vacancy's holes can bond the anions around it in many ways. So further starting structures brought those anions together, or moved one towards the empty site. The most promising new structures, if any, were also relaxed in r²SCAN, and count where it finds them clearly lower. A still lower one isn't ruled out.", "Only the nearest neighbours are listed, so longer bonds may be left out.", "In such a compound of Nb, HSE06's gap may be too wide as well as too narrow, and the levels' depths err with it.", "The remaining notes are on the crystal's structure and ground state.", "A crystal with this formula and space group has been made, but this one began from another, predicted structure, and needn't have the same arrangement of atoms.", "In a wide-gap oxide of Ti, V, Nb, Ta, Mo or W, the gap in r²SCAN is typically 0 to 15% below the measured edge of absorption, by our tests."], "caution": "Some of these results are doubtful; see the notes after them.", "values": {"host_band_gap_eV": 4.6, "stable_charges": [4, 2, -2], "further_charges_may_be_stable": true, "transition_levels": [{"charges": "+4/+2", "above_valence_band_eV": null, "below_conduction_band_eV": null}, {"charges": "+2/-2", "above_valence_band_eV": 1.55, "below_conduction_band_eV": 3.05}]}, "structure": {"cell": {"a": 7.925, "b": 5.793, "c": 18.387, "beta": 114.97}, "sites": [["Ca", "4e", 0.0777, 0.0687, 0.8338], ["Ca", "4e", 0.1596, 0.005, 0.6656], ["Ca", "4e", 0.2581, 0.5549, 0.0106], ["Ca", "4e", 0.4111, 0.0519, 0.1636], ["Nb", "2a", 0, 0, 0], ["Nb", "2b", 0.5, 0, 0], ["Nb", "4e", 0.3196, 0.517, 0.8308], ["O", "4e", 0.1066, 0.2122, 0.5549], ["O", "4e", 0.1531, 0.0483, 0.3804], ["O", "4e", 0.1466, 0.6665, 0.6001], ["O", "4e", 0.1834, 0.1751, 0.2421], ["O", "4e", 0.207, 0.7058, 0.2793], ["O", "4e", 0.2226, 0.5375, 0.4683], ["O", "4e", 0.4602, 0.1962, 0.9048], ["O", "4e", 0.4679, 0.0444, 0.6969], ["O", "4e", 0.4904, 0.7167, 0.9363]], "relaxed_in": "r²SCAN", "starting_structure": "a calculated one from the Materials Project"}, "ground_state": {"method": "r²SCAN", "program": "our DFT code", "energy_above_hull_meV_per_atom": 15, "magnetic_order": "none"}, "notes_on_the_results": {"notes": ["By its imaginary polar vibration the perfect crystal would distort at 0 K, and these numbers are for the undistorted form.", "Charges from +4 to −2 were calculated, in a supercell of 120 atoms whose images lie 9.8 Å apart. There, at one mean-value k-point, away from Γ, VASP relaxed 50 defect structures with PBEsol, and then, with r²SCAN, the best at each charge that the defect held. A relaxation stops, often at its first step in the second functional, once it is predicted to gain under 4 meV more in the first or 8 meV in the second, and that gain is counted. One that runs out of steps may have up to 50 meV left. The size correction (after Kumagai and Oba) uses a static permittivity taken as 28 to over 200 by axis. In our DFT code's perturbation theory with r²SCAN a polar vibration is imaginary, at 110i cm⁻¹, so the crystal has no static permittivity of its own, and that vibration is taken as real and very soft. Of three sites it is on the one that is lowest at a charge of −2, by 0.36 and 0.53 eV in PBEsol. Its other charges were started only there, and on another site its levels may differ. Of the four sites that Ca has, only three were calculated.", "VASP then ran HSE06 on eight of the defect's structures and on the perfect cell, with the atoms held. Those are the states that were stable in r²SCAN or might become so, and the hybrid hasn't tested any other charge. The valence-band top is the perfect cell's highest level, moved by r²SCAN's step from its k-point to the true top, and the gap of 4.6 eV is HSE06's by our DFT code.", "A hybrid can put a charge's structures and spins in another order than r²SCAN does, and tends to favour bonds between anions. So any other one that r²SCAN had relaxed was to be repeated too, if by r²SCAN's differences of energy it would come within 0.2 eV of being stable in HSE06, or within 0.8 eV where it has more such bonds than r²SCAN's choice. None came so near.", "As the Fermi level rises through the gap, the defect's charge goes from +4 to +2, then −2. A charge between +4 and +2 may be stable too. (+2/−2) lies 1.55 eV above the valence-band top and 3.05 eV below the conduction-band bottom. It takes more than one electron at once (negative U), and there the charge +1 lies 0.52 eV higher, 0 lies 0.16 eV higher and −1 lies 0.39 eV higher.", "At a charge of −2, its 6 nearest O (at first 2.30 to 2.76 Å away) move by 0.1 to 0.5 Å outwards. At a charge of +2, its 6 nearest O (at first 2.30 to 2.76 Å away) move by 0.2 to 0.7 Å outwards, and 4 atoms have between them formed 2 O–O bonds of 1.51 Å. At a charge of +4, one O atom nearby moves 2.8 Å, into the empty site, and then has 2 O at 1.47 Å, and 5 atoms have between them formed 3 O–O bonds of 1.46 to 1.50 Å.", "At a charge of +3, HSE06 leaves a force of 1.3 eV/Å, net of any in the perfect cell, on an atom of a localised state that misses being stable by 0.04 eV, so that state might gain up to some tenths of an eV by relaxing. With self-interaction taken out, the study in r²SCAN traps a hole 1.47 eV from the valence-band top, at a charge of −1. Methods can differ by half an eV or more on such a carrier, even on one structure.", "At one or more charges, the potentials at the distant atoms, on which the correction for the supercell's size is aligned, disagree among themselves. So that correction is unusually uncertain there, and the values that it's likeliest to spoil aren't given.", "The remaining notes are on the crystal's structure and ground state.", "The crystal lies 15 meV per atom above another structure of this formula, one from the Materials Project in space group P2_1/c too but with its atoms arranged differently."]}, "run_times": {"this_property": ["Our DFT code, r²SCAN single point (60 atoms, 12 k-points): 8 s on 16 vCPUs (AMD EPYC).", "Our DFT code, HSE06 single point with band energies (60 atoms, 8 k-points, bands at 2 k-points): 4.0 min on 32 vCPUs (Intel Xeon).", "Our DFT code, r²SCAN single point with band energies (60 atoms, 30 k-points, bands at 4 k-points): 12 s on 16 vCPUs (AMD EPYC).", "Our DFT code, r²SCAN DFPT Γ-point phonons, permittivity and Born charges with their ground state (60 atoms, 12 k-points, further k-points of its own for the field's response): 3.3 min on 16 vCPUs (AMD EPYC).", "pydefect, finite-size charge corrections, 59 runs: 2 to 11 s each on 4 vCPUs, summing to 3.7 min.", "Its runs, timed or not, include those on the perfect crystal, and the semilocal search for the defect's structures."]}}